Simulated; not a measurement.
{"formula": "C8H6Br4", "space_group": "P-1", "property": "spin–orbit splittings at the band edges", "method": {"name": "r²SCAN with spin–orbit coupling", "program": "dft", "known_error": "In our tests on 11 semiconductors with no atom heavier than tellurium, r²SCAN's split-off energies were typically 5% under the measured ones (in Carrier and Wei, arXiv:cond-mat/0403409), while its gaps are usually too narrow, and its spin splittings have had only one test against measurement (Sakano et al., arXiv:1205.3005)."}, "notes": ["The bands, and so the gap, were made self-consistent with spin–orbit coupling, with no atom moved.", "The crystal has an inversion, which with time reversal keeps every level twofold, so no band's spins are split.", "Coordinates of k are in the reciprocal axes of the conventional cell.", "The remaining notes are on the crystal's structure and ground state.", "In a crystal of molecules, the gap in r²SCAN+rVV10 was typically 35 to 45% narrower than by G₀W₀ in our tests."], "values": {"r²SCAN_gap_without_the_coupling_eV": 3.5, "r²SCAN_gap_with_the_coupling_eV": 3.5, "valence_top_at": "zone-boundary point k = (0, 0, 0.5)", "conduction_bottom_at": "near k = (0.17, 0.42, −0.67)", "valence_spin_splitting_meV": 0, "valence_spin_splitting_coefficient_α_eV_Å": 0, "conduction_spin_splitting_meV": 0, "conduction_spin_splitting_coefficient_α_eV_Å": 0}, "structure": {"cell": {"a": 6.963, "b": 7.533, "c": 10.415, "alpha": 108.97, "beta": 97.16, "gamma": 90.1}, "sites": [["C", "2i", 0.1658, 0.4266, 0.1892], ["C", "2i", 0.1839, 0.056, 0.2444], ["C", "2i", 0.2045, 0.4102, 0.3283], ["C", "2i", 0.2203, 0.2396, 0.3557], ["C", "2i", 0.2313, 0.5787, 0.4382], ["C", "2i", 0.2674, 0.2426, 0.4904], ["C", "2i", 0.275, 0.5796, 0.5719], ["C", "2i", 0.2949, 0.4104, 0.5979], ["H", "2i", 0.1461, 0.0629, 0.1423], ["H", "2i", 0.1646, 0.572, 0.1925], ["H", "2i", 0.2181, 0.7104, 0.4174], ["H", "2i", 0.2823, 0.11, 0.5098], ["H", "2i", 0.2952, 0.7119, 0.6555], ["H", "2i", 0.3321, 0.4107, 0.7022], ["Br", "2i", 0.0356, 0.0835, 0.7259], ["Br", "2i", 0.0919, 0.6777, 0.9086], ["Br", "2i", 0.3679, 0.3172, 0.0748], ["Br", "2i", 0.4157, 0.9038, 0.2305]], "relaxed_in": "r²SCAN+rVV10", "starting_structure": "a measured one from the Crystallography Open Database"}, "ground_state": {"method": "r²SCAN+rVV10", "program": "dft", "energy_above_hull_meV_per_atom": 167, "magnetic_order": "none"}, "notes_on_the_results": {"notes": ["Without the coupling, neither edge is a threefold level that lies clear of the other bands, so no split-off energy is given.", "The remaining notes are on the crystal's structure and ground state.", "Its volume ends 5% smaller than in the measured structure from which it began. The calculation leaves out thermal and zero-point expansion."]}, "run_times": {"this_property": ["r²SCAN single point, 2 runs (36 atoms): 4 s (24 k-points) and 7 s (90 k-points) on 16 vCPUs (AMD EPYC).", "r²SCAN single point with band energies, 3 runs (36 atoms, 24 k-points): from 6 s (bands at 37 k-points) to 11 s (bands at 30 k-points) on 16 vCPUs, summing to 25 s.", "r²SCAN+SOC single point with band energies (36 atoms, 24 k-points, with a search for the band edges over many further k-points): 57 s on 16 vCPUs (Intel Xeon).", "Together these used 25 vCPU-minutes."]}}